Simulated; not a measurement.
{"material": "amorphous SiO₂/largely crystalline HfO₂ with an oxide layer of 50% Ga and 50% Zr", "family": "dipole layers between amorphous silica and largely crystalline hafnia", "design": {"dopant": "Zr", "codopant": "Ga", "share": 50}, "added_cations_1e14_per_cm2": {"Ga": 3.63, "Zr": 3.63}, "method": "Learned potentials made this structure. NEP89 quenched the two films, and PET-MAD relaxed them, and then, with every mass set to 25 u, melted the middle of the stack at 5000 K, held it at 3200 K for 4.5 ps, cooled it to 1400 K in 9 ps and then to 100 K, and relaxed it. r²SCAN at 500 eV (PAW, Γ point, dipole correction) then relaxed it for up to 12 steps, towards 0.12 eV/Å. Atoms tagged 0 stayed where the potentials put them, and those tagged 2 moved as one body. The undoped stacks' and crystalline oxides' values were calculated beforehand in the DFT code, with the same PAW files. A threshold shift is the vacuum step of a blank, which is the same stack with a layer of HfO₂, less this stack's.", "check_against_measurements": "This method missed its check: for six elements, differences between mean shifts were 0.32 V off, where 0.25 was allowed and predicting no change gives 0.44. That supports a large change's direction, and not its size. The other quantities are unchecked. No measured shift was compared for Ga. No measured shift was compared for Zr.", "limits": "There is no silicon channel, gate metal or fixed charge, and the layer was put at the interface by hand. The potentials have no explicit long-range electrostatics. PET-MAD's energies favour large dipoles more than r²SCAN's do, so it probably exaggerates differences between layers. The slab's free faces can set its gap. The melt's height is fixed by an assumed volume for each oxide, which the added thickness mostly repeats.", "note": "This is one small glass. Its step scatters from glass to glass by 0.6 to 1.2 V, depending on the layer, so only the mean of many is a prediction. A state's shares are as the DFT code divides it among the atoms, and another division would give other shares.", "zero_of_the_shifts": "The blank only adds HfO₂ to HfO₂, which should shift nothing, yet its vacuum step lies 0.26 ± 0.05 V from that of the stack with no layer, for an unknown cause. So the zero of these shifts is unsure by about that much, and those from the blank were mostly more negative than the measured ones.", "threshold_shift_of_all_cells_V": {"mean": 0.006, "standard_error": 0.062, "cells": 125, "mean_from_the_stack_with_no_layer": 0.278}, "r2SCAN": {"vacuum_step_hafnia_less_silica_eV": -2.033, "slab_gap_eV": 3.725, "highest_filled_state_shares": {"O": 0.95, "Si": 0.02, "Hf": 0.01, "Ga": 0.0, "Zr": 0.02}, "lowest_empty_state_shares": {"O": 0.4, "Si": 0.0, "Hf": 0.59, "Ga": 0.0, "Zr": 0.0}, "threshold_shift_V": 1.016, "largest_force_left_eV_per_angstrom": 0.406, "dopants": {"Ga": {"effective_coordination_number": 3.72, "oxygen_bond_angstrom": 1.84, "share_of_its_oxygens_on_Si": 0.36, "share_of_its_oxygens_on_Hf": 0.57}, "Zr": {"effective_coordination_number": 4.62, "oxygen_bond_angstrom": 2.05, "share_of_its_oxygens_on_Si": 0.1, "share_of_its_oxygens_on_Hf": 0.8}}, "Si_O_Si_bridges": 44, "oxygens_on_one_Si": 8, "O_O_bonds": 0}, "structure_from_the_learned_potentials": {"cell_angstrom": [10.5, 10.5, 29.0], "elements": "O Si O O O Si Si Si Si O O Si O O O O Si O O O O O O Si O Si O O O O O Si O O O O Si O O Si O O Si O Si Si O O O Si Si Si Si O Si Si O Si O O O Si Si O O O O O O O O O O Hf O O O Hf Hf Hf O O O Hf O O O O Hf Hf Hf Hf O Hf Hf O O O O O Hf Hf O O O Hf Hf Hf O O O O O O O Hf O O O O O O O Hf O O Hf Hf Hf O O Hf O O O O Hf O O O O O O Hf Ga O Ga O Ga Zr O O Zr O O Ga O O O Zr O O O O Zr O", "tags": "1001110111111100000110001101011101111010101110000101000111010000011100012222111221212111111121221122212122212222111211122112121221112211221122121111111111111111111111", "positions_angstrom": [[5.591, 1.746, 9.69], [4.524, 10.298, 5.867], [1.972, 4.996, 6.413], [2.993, 10.497, 9.547], [0.851, 8.57, 10.375], [5.853, 3.377, 9.897], [3.104, 3.962, 6.983], [9.281, 5.209, 13.67], [5.578, 0.477, 10.723], [1.484, 0.363, 11.632], [8.296, 6.39, 13.186], [0.658, 9.405, 11.782], [4.54, 4.013, 10.608], [9.338, 4.123, 10.924], [4.598, 0.019, 7.505], [3.506, 0.895, 5.204], [0.924, 6.164, 6.878], [7.426, 4.479, 6.26], [9.435, 8.549, 8.577], [0.172, 5.298, 12.803], [6.893, 0.23, 11.616], [1.912, 10.171, 6.809], [0.801, 6.593, 8.447], [9.848, 1.529, 6.211], [2.654, 5.914, 13.224], [6.912, 6.47, 12.322], [3.828, 8.836, 5.643], [8.968, 1.721, 11.964], [4.62, 3.964, 6.316], [6.35, 7.968, 12.779], [2.15, 3.404, 12.772], [10.487, 7.614, 9.402], [3.237, 8.404, 8.161], [6.987, 3.28, 11.04], [5.628, 10.279, 14.215], [3.946, 8.317, 13.854], [2.72, 0.97, 10.777], [7.57, 10.186, 7.46], [5.042, 5.618, 15.32], [2.565, 8.672, 6.687], [9.545, 9.719, 11.936], [9.697, 3.078, 6.618], [8.395, 3.21, 11.851], [7.14, 6.418, 17.984], [5.496, 8.584, 14.061], [2.15, 1.126, 6.087], [9.974, 0.565, 7.524], [9.91, 5.659, 6.494], [6.497, 2.114, 6.847], [3.043, 4.008, 9.979], [7.138, 0.727, 6.277], [8.518, 0.314, 11.35], [8.919, 4.444, 6.966], [8.658, 4.427, 8.584], [4.135, 9.626, 8.79], [8.667, 5.3, 10.037], [5.334, 9.586, 9.876], [1.657, 4.918, 12.381], [6.092, 4.233, 8.462], [4.192, 0.79, 11.701], [2.488, 2.455, 6.983], [8.942, 10.105, 8.342], [6.124, 3.7, 6.919], [1.508, 7.546, 6.204], [8.492, 1.073, 5.432], [7.309, 5.981, 10.749], [8.664, 0.316, 9.747], [9.627, 6.568, 10.233], [3.309, 4.565, 8.448], [6.03, 0.002, 5.331], [0.724, 1.404, 5.354], [2.038, 4.996, 10.786], [3.637, 2.675, 21.978], [5.388, 3.791, 22.26], [0.141, 5.202, 21.778], [5.381, 5.162, 23.728], [2.379, 6.574, 19.648], [6.892, 10.43, 19.62], [7.324, 5.075, 19.583], [7.14, 1.208, 23.369], [7.138, 10.452, 21.787], [9.212, 8.071, 16.567], [1.886, 10.412, 23.741], [6.475, 10.323, 16.319], [7.135, 7.926, 21.97], [0.566, 10.161, 17.291], [2.13, 9.309, 20.169], [4.414, 4.687, 17.716], [3.72, 8.103, 19.293], [3.397, 0.81, 19.906], [0.421, 6.052, 19.766], [2.958, 1.372, 16.918], [3.626, 5.202, 21.778], [0.128, 2.866, 19.166], [8.891, 3.79, 22.262], [8.884, 5.165, 23.73], [1.434, 1.312, 19.89], [4.953, 6.511, 19.496], [8.893, 10.413, 23.739], [5.388, 10.413, 23.742], [5.385, 9.043, 22.27], [3.655, 4.867, 19.539], [3.634, 10.451, 21.785], [5.25, 9.256, 20.155], [0.14, 2.675, 21.98], [3.631, 6.453, 23.363], [1.888, 3.793, 22.266], [0.274, 10.065, 19.466], [0.139, 10.453, 21.782], [0.134, 7.927, 21.973], [5.391, 2.355, 23.789], [1.88, 7.606, 23.793], [9.008, 3.853, 20.132], [6.901, 9.145, 18.024], [3.543, 2.472, 18.62], [3.639, 1.206, 23.369], [5.43, 1.339, 19.908], [8.899, 6.454, 19.806], [7.035, 1.093, 17.975], [1.89, 2.355, 23.796], [5.386, 7.603, 23.791], [8.444, 3.835, 13.33], [4.908, 2.795, 13.766], [7.133, 6.456, 23.358], [2.285, 3.837, 15.465], [7.13, 5.201, 21.774], [8.486, 7.864, 18.331], [8.886, 9.043, 22.265], [0.14, 1.204, 23.369], [1.237, 2.315, 17.43], [0.213, 7.957, 18.724], [0.433, 4.106, 16.307], [7.142, 2.676, 21.975], [8.881, 7.605, 23.79], [4.992, 1.432, 16.492], [0.433, 4.952, 18.153], [1.884, 9.043, 22.266], [3.633, 7.926, 21.979], [2.803, 1.037, 14.77], [9.448, 3.074, 17.316], [1.884, 5.163, 23.74], [8.889, 2.356, 23.796], [8.789, 9.332, 20.004], [0.134, 6.457, 23.363], [4.434, 1.1, 13.829], [3.981, 7.865, 17.41], [2.292, 7.638, 14.077], [2.52, 2.459, 10.17], [1.724, 2.491, 14.291], [5.641, 2.625, 18.218], [7.095, 3.868, 18.095], [9.592, 1.107, 18.913], [9.698, 1.229, 16.647], [3.358, 10.373, 18.152], [1.624, 7.405, 15.734], [0.493, 8.329, 16.728], [1.718, 4.06, 20.153], [8.191, 0.381, 15.671], [6.092, 8.318, 15.57], [5.301, 6.452, 17.071], [5.444, 3.986, 20.146], [0.076, 2.245, 15.052], [9.733, 5.197, 15.197], [5.735, 5.448, 12.694], [4.347, 4.662, 13.835], [1.165, 8.591, 13.026]]}, "structure_after_r2SCAN": {"cell_angstrom": [10.5, 10.5, 29.0], "elements": "O Si O O O Si Si Si Si O O Si O O O O Si O O O O O O Si O Si O O O O O Si O O O O Si O O Si O O Si O Si Si O O O Si Si Si Si O Si Si O Si O O O Si Si O O O O O O O O O O Hf O O O Hf Hf Hf O O O Hf O O O O Hf Hf Hf Hf O Hf Hf O O O O O Hf Hf O O O Hf Hf Hf O O O O O O O Hf O O O O O O O Hf O O Hf Hf Hf O O Hf O O O O Hf O O O O O O Hf Ga O Ga O Ga Zr O O Zr O O Ga O O O Zr O O O O Zr O", "tags": "1001110111111100000110001101011101111010101110000101000111010000011100012222111221212111111121221122212122212222111211122112121221112211221122121111111111111111111111", "positions_angstrom": [[5.658, 1.728, 9.662], [4.524, 10.298, 5.867], [1.972, 4.996, 6.413], [2.984, 10.471, 9.541], [0.87, 8.566, 10.378], [5.881, 3.356, 9.889], [3.104, 3.962, 6.983], [9.348, 5.146, 13.647], [5.603, 0.465, 10.708], [1.532, 0.368, 11.635], [8.366, 6.314, 13.121], [0.714, 9.414, 11.779], [4.556, 3.972, 10.6], [9.385, 4.112, 10.918], [4.598, 0.019, 7.505], [3.506, 0.895, 5.204], [0.924, 6.164, 6.878], [7.426, 4.479, 6.26], [9.435, 8.549, 8.577], [0.275, 5.2, 12.834], [6.929, 0.199, 11.594], [1.912, 10.171, 6.809], [0.801, 6.593, 8.447], [9.848, 1.529, 6.211], [2.786, 5.888, 13.043], [6.975, 6.38, 12.25], [3.828, 8.836, 5.643], [9.008, 1.698, 11.942], [4.62, 3.964, 6.316], [6.415, 7.877, 12.661], [2.336, 3.363, 12.64], [10.494, 7.62, 9.404], [3.237, 8.404, 8.161], [7.027, 3.27, 11.027], [5.901, 10.118, 14.139], [4.082, 8.254, 13.948], [2.787, 0.954, 10.782], [7.57, 10.186, 7.46], [5.239, 5.491, 15.204], [2.565, 8.672, 6.687], [9.597, 9.708, 11.957], [9.697, 3.078, 6.618], [8.436, 3.182, 11.825], [7.571, 6.199, 17.781], [5.656, 8.45, 13.995], [2.15, 1.126, 6.087], [9.974, 0.565, 7.524], [9.91, 5.659, 6.494], [6.497, 2.114, 6.847], [3.064, 3.964, 9.953], [7.138, 0.727, 6.277], [8.553, 0.284, 11.352], [8.919, 4.444, 6.966], [8.658, 4.427, 8.584], [4.135, 9.626, 8.79], [8.714, 5.282, 10.019], [5.352, 9.576, 9.854], [1.737, 4.858, 12.306], [6.092, 4.233, 8.462], [4.246, 0.781, 11.66], [2.488, 2.455, 6.983], [8.942, 10.105, 8.342], [6.124, 3.7, 6.919], [1.508, 7.546, 6.204], [8.492, 1.073, 5.432], [7.341, 5.938, 10.682], [8.702, 0.304, 9.753], [9.655, 6.561, 10.243], [3.309, 4.565, 8.448], [6.03, 0.002, 5.331], [0.724, 1.404, 5.354], [2.016, 4.947, 10.705], [4.025, 2.449, 21.82], [5.775, 3.566, 22.101], [0.528, 4.976, 21.619], [5.768, 4.937, 23.57], [2.735, 6.41, 19.518], [7.212, 10.23, 19.47], [7.735, 4.837, 19.382], [7.528, 0.983, 23.211], [7.525, 10.226, 21.629], [9.585, 8.433, 16.541], [2.274, 10.187, 23.583], [6.828, 10.116, 16.175], [7.522, 7.7, 21.812], [1.344, 10.092, 16.999], [2.476, 9.102, 20.043], [4.797, 4.435, 17.584], [4.058, 7.951, 19.102], [3.807, 0.61, 19.785], [0.8, 5.839, 19.622], [3.089, 0.901, 16.85], [4.013, 4.977, 21.62], [0.535, 2.668, 18.918], [9.278, 3.565, 22.104], [9.271, 4.94, 23.571], [1.804, 1.095, 19.67], [5.324, 6.36, 19.276], [9.28, 10.187, 23.581], [5.775, 10.188, 23.584], [5.772, 8.818, 22.111], [4.049, 4.74, 19.382], [4.022, 10.225, 21.627], [5.632, 9.042, 20.03], [0.527, 2.45, 21.822], [4.018, 6.228, 23.205], [2.275, 3.567, 22.108], [0.634, 9.862, 19.38], [0.526, 10.228, 21.623], [0.521, 7.702, 21.815], [5.779, 2.13, 23.63], [2.267, 7.38, 23.634], [9.414, 3.626, 19.954], [7.204, 8.912, 17.908], [3.862, 2.13, 18.404], [4.026, 0.98, 23.211], [5.797, 1.172, 19.784], [9.298, 6.272, 19.64], [7.286, 0.874, 17.807], [2.278, 2.13, 23.638], [5.773, 7.378, 23.633], [8.502, 3.782, 13.318], [5.076, 2.733, 13.74], [7.52, 6.23, 23.2], [2.465, 3.948, 15.176], [7.518, 4.976, 21.615], [8.839, 7.715, 18.185], [9.273, 8.818, 22.107], [0.527, 0.979, 23.211], [1.614, 2.208, 17.169], [0.594, 7.828, 18.546], [0.654, 4.059, 16.092], [7.529, 2.451, 21.817], [9.268, 7.38, 23.632], [5.21, 1.077, 16.25], [0.77, 4.775, 17.99], [2.271, 8.818, 22.108], [4.02, 7.701, 21.821], [2.983, 0.95, 14.735], [9.797, 2.874, 17.145], [2.272, 4.938, 23.581], [9.276, 2.13, 23.638], [9.14, 9.146, 19.857], [0.521, 6.232, 23.204], [4.766, 1.05, 14.14], [4.221, 7.581, 17.227], [2.419, 7.534, 13.929], [2.557, 2.416, 10.11], [2.008, 2.433, 14.164], [5.909, 2.418, 18.014], [7.429, 3.608, 17.945], [10.031, 0.835, 18.588], [10.073, 1.065, 16.392], [3.881, 10.02, 18.143], [1.725, 7.119, 15.552], [0.902, 8.267, 16.604], [2.099, 3.86, 19.969], [8.478, 0.332, 15.49], [6.366, 8.12, 15.452], [5.652, 6.28, 16.912], [5.808, 3.798, 19.984], [0.329, 2.22, 14.85], [9.778, 5.152, 15.19], [5.804, 5.365, 12.627], [4.408, 4.569, 13.757], [1.274, 8.606, 13.018]]}, "run_times": ["melt and quench of 2 cells with the learned potential PET-MAD, 64 runs (166 atoms): 2,154 to 4,766 s each on 4 vCPUs (AMD EPYC, Intel Xeon).", "r²SCAN relaxation, 128 runs (166 atoms): 99 to 749 s each on 16 vCPUs (AMD EPYC, Intel Xeon).", "HSE06 single point, 4 runs (166 atoms): 464 to 892 s each on 16 vCPUs (AMD EPYC, Intel Xeon)."]}